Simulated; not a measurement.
{"formula": "CaZrTaIr2", "space_group": "I-4m2", "property": "Mössbauer parameters", "of": {"nucleus": "193Ir"}, "method": {"name": "r²SCAN", "program": "dft", "known_error": "These runs use's own PAW data, which differ from the ground state's."}, "notes": ["Spin–orbit coupling is left out, which can move the gradients at and beside Ta and Ir. In our tests it moved some heavy elements' by next to nothing, and Bi's in Bi₂Se₃ by over half."], "structure": {"cell": {"a": 4.483, "c": 10.641}, "sites": [["Ca", "2a", 0, 0, 0], ["Zr", "2c", 0, 0.5, 0.25], ["Ta", "2d", 0, 0.5, 0.75], ["Ir", "4e", 0, 0, 0.3793]], "relaxed_in": "r²SCAN", "starting_structure": "a calculated one from the Open Quantum Materials Database"}, "values": {"sites": {"Ir": {"isomer_shift_mm_per_s": 2.83, "quadrupole_splitting_mm_per_s": -3.87, "Vzz_1e21_V_per_m2": -24.4, "asymmetry": 0.42, "Vzz_axis": "along c (towards a neighbouring Ir)"}}}, "ground_state": {"method": "r²SCAN", "program": "dft", "energy_above_hull_meV_per_atom": 10, "magnetic_order": "none"}, "notes_on_the_results": {"notes": ["The parameters are for atoms at rest. Velocities are for the γ ray of 73 keV. The splitting has the sign of eQVzz, for the ground level's tabulated quadrupole moment Q of +751 mb (Stone, IAEA, INDC(NDS)-0833, 2021).", "By Löwdin's projections in the DFT code, Ir's d orbitals hold 7.96 electrons, and dxy + dx²−y² − (dxz + dyz)/2 − dz² is +0.02, with z along the axis of Vzz. These counts move charge from anions to cations, so they compare only between sites with like neighbours, and to about 0.03 electron. A positive imbalance makes Vzz more positive, but uneven p orbitals, which aren't counted, often outweigh it.", "The isomer shift is against Ir metal, from the density at the nucleus by a straight line that is fitted to the measured shifts of 7 sites. So few sites make the known error itself unsure, and five of them are complex ions, which we calculated in salts of our own choice."]}, "run_times": {"this_property": ["r²SCAN single point with electric field gradients (5 atoms, 3,888 k-points): 1.9 min on 4 vCPUs (Intel Xeon).", "r²SCAN single point with electric field gradients on a coarser k-mesh as a check (5 atoms, 1,728 k-points): 41 s on 4 vCPUs (Intel Xeon).", "r²SCAN single point (5 atoms, 864 k-points): 16 s on 4 vCPUs (AMD EPYC).", "Together these used 11 vCPU-minutes."]}}